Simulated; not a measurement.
{"formula": "La3Ga3Al2SnO14", "space_group": "P321", "property": "piezoelectric response", "method": {"name": "r²SCAN, from the Berry phases and stresses of strained cells, the Born charges and the vibrations at Γ, at 0 K", "program": "dft", "known_error": "In our tests of r²SCAN on three crystals like wurtzite, d₃₃ was 2 to 20% from the measured one, and a soft crystal's coefficients, or those whose electrons' and atoms' parts largely cancel, can be much further off."}, "notes": ["The coefficients are the independent ones of one domain, in Voigt's notation, with x along a and y in the plane of a and b. e is for a held strain, and d for a free crystal. Both change sign in the inverted crystal.", "The values leave out spin–orbit coupling.", "The remaining notes are on the crystal's structure and ground state.", "The gap in r²SCAN is typically 20 to 30% too narrow, by our tests."], "caution": "Some of these results are doubtful; see the notes after them.", "structure": {"cell": {"a": 8.248, "c": 5.129}, "sites": [["La", "3e", 0.4299, 0, 0], ["Ga", "3f", 0.7525, 0, 0.5], ["Al", "2d", "1/3", "2/3", 0.4638], ["Sn", "1a", 0, 0, 0], ["O", "2d", "1/3", "2/3", 0.8024], ["O", "6g", 0.0857, 0.2286, 0.7603], ["O", "6g", 0.1529, 0.6877, 0.3126]], "relaxed_in": "r²SCAN", "starting_structure": "a calculated one from the Materials Project"}, "values": {"largest_longitudinal_e_C_per_m2": 0.33, "largest_longitudinal_d_pC_per_N": 3.7, "largest_shear_d_pC_per_N": 7.6, "size_of_hydrostatic_d_pC_per_N": 0.0, "largest_longitudinal_g_mV_m_per_N": 20.6, "largest_thickness_coupling_k2_percent": 0.3, "largest_shear_thickness_coupling_k2_percent": 1.5, "largest_clamped_film_e31f_C_per_m2": 0.6, "largest_harvesting_figure_GPa": 2.0, "e_C_per_m2": {"e11": -0.33, "e14": 0.2}, "d_pC_per_N": {"d11": -3.7, "d14": 2.9}, "elastic_constants_GPa": {"C11": 189, "C12": 104, "C13": 104, "C33": 263, "C44": 53.0, "C14": -6.7}}, "ground_state": {"method": "r²SCAN", "program": "dft", "energy_above_hull_meV_per_atom": 17, "magnetic_order": "none"}, "notes_on_the_results": {"notes": ["The longitudinal e is largest in size along a, at −0.33 C/m². Of that, +0.18 comes from the electrons with the atoms held, and −0.51 from the atoms' shifts, to which the vibration at 111 cm⁻¹ (34% O, 29% Ga and 26% La, by kinetic energy) gives −0.33.", "A plate's most nearly longitudinal thickness vibration has a coupling k² of up to 0.3%, with the plate's normal along a. Along it, the stiffness against stretching is 189 GPa. A shear thickness vibration's k² is up to 1.5%, with the normal along (x, y, z) = (0.00, −1.00, 0.02). Its motion is along (x, y, z) = (1.00, 0.00, 0.00), with an e of 0.33 C/m² in size and a stiffness at zero field of 42.8 GPa.", "In a film that its substrate holds in the plane, the transverse coefficient e₃₁,f, which is the charge on its faces for a stretch in the plane, is up to 0.60 C/m² in size, with the film's normal along a. With that normal, e₃₁,f is +0.60 C/m² for a stretch along (x, y, z) = (0.00, 0.91, 0.41), against +0.10 for one across that. Of the +0.60, −0.22 comes from the electrons with the atoms held, and +0.82 from the atoms' shifts, to which the vibration at 85 cm⁻¹ (81% La, by kinetic energy) gives +0.46. The harvesting figure e₃₁,f²/ε is up to 2.0 GPa, with the normal along a.", "In size, the largest longitudinal d is 3.7 pC/N, along a. The largest voltage coefficient g of a plate with electrodes on its faces, which is d over the free crystal's permittivity, both along its normal, is 20.6 mV m/N, along a. The largest shear coefficient of any cut is 7.6 pC/N in size, with the field along (x, y, z) = (0.00, −0.98, 0.19), and the shear in a plane that contains the field. The crystal isn't polar, so an equal pressure on all sides gives no polarisation.", "The lowest vibration at Γ, at 9 cm⁻¹, is too near zero to tell whether the crystal would distort."]}, "run_times": {"this_property": ["r²SCAN DFPT Γ-point phonons, permittivity and Born charges with their ground state (23 atoms, 36 k-points, further k-points of its own for the field's response): 3.9 min on 4 vCPUs (Intel Xeon Platinum 8488C).", "r²SCAN single point with Berry-phase polarisation, 5 runs (23 atoms, 45 k-points): 24 to 43 s each on 4 vCPUs (Intel Xeon), summing to 2.9 min.", "Together these used 27 vCPU-minutes."]}}